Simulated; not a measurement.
{"formula": "V2MnAl", "space_group": "Immm", "property": "relaxed structure and formation energy", "method": {"name": "r²SCAN", "program": "dft", "known_error": "On magnetic metals in our tests, it missed measured formation enthalpies by 0.08 eV per atom and volumes by 2% on average. Its competing phases and elements may have used any of our builds. Put on one zero, their energies agreed within 0.13 meV per atom in nine of ten, but about one magnetic run in fifty ended in another state."}, "notes": ["A learned potential took the relaxation's first steps, and DFT finished it. No distortion of lower symmetry was looked for, except any that an order of spins or orbitals brings, so the crystal may be unstable against one.", "The hull is built from a list of measured and predicted phases of these elements, in the same method. Most of those were relaxed by a learned potential and then loosely by DFT, which in a few left the potential's cell as it was.", "In our tests the cohesive energies of 22 transition metals missed by 0.4 eV per atom on average, and a compound carries its elements' errors in proportion.", "The states at the Fermi level are averaged over about 0.1 eV.", "The formation energy is relative to bcc V, antiferromagnetic δ-Mn (lower in r²SCAN than its usual form) and fcc Al.", "r²SCAN can give a metal moments that are too large, or that the real one lacks, and can choose the wrong order."], "structure": {"cell": {"a": 3.06, "b": 4.208, "c": 8.484}, "sites": [["V", "4i", 0, 0, 0.2386], ["Mn", "2b", 0, 0.5, 0.5], ["Al", "2d", 0.5, 0, 0.5]], "relaxed_in": "r²SCAN", "before_relaxation": {"source": "a calculated one from the Alexandria database", "space_group": "Immm", "cell": {"a": 2.998, "b": 4.169, "c": 8.283}, "sites": [["V", "4i", 0, 0, 0.2296], ["Mn", "2b", 0, 0.5, 0.5], ["Al", "2d", 0.5, 0, 0.5]]}}, "values": {"formation_energy_eV_per_atom": -0.266, "energy_above_hull_meV_per_atom": 53, "cohesive_energy_eV_per_atom": 4.31, "band_gap_eV": 0.0, "states_at_fermi_level_per_eV_per_atom": 0.85, "unenhanced_sommerfeld_coefficient_mJ_per_K2_per_mol_of_atoms": 2.0, "density_g_per_cm3": 5.59, "volume_Å3_per_atom": 13.65, "magnetic_order": "antiferromagnetic", "kind_of_order_is_decided_in_this_method": true, "net_moment_μB_per_formula_unit": 0.0, "dimensions_of_bonding": 3, "is_polar": false, "nearest_neighbours_Å": {"V–Mn": 2.54, "Mn–Al": 2.6}, "neighbours": {"V": "4 Mn (2 at 2.54 and 2 at 3.06 Å), 6 V (4 at 2.61 and 2 at 3.06 Å) and 4 Al (2 at 2.69 and 2 at 2.92 Å)", "Mn": "8 V (4 at 2.54 and 4 at 3.06 Å), 4 Al at 2.60 Å and 2 Mn at 3.06 Å", "Al": "4 Mn at 2.60 Å, 8 V (4 at 2.69 and 4 at 2.92 Å) and 2 Al at 3.06 Å"}, "lowest_mixture_of_other_formulas": [{"formula": "V3Al", "space_group": "Fm-3m", "share_of_atoms": 0.5, "formation_energy_eV_per_atom": -0.278, "structure_is_from": "our own calculations"}, {"formula": "Mn2VAl", "space_group": "Fm-3m", "share_of_atoms": 0.5, "formation_energy_eV_per_atom": -0.359, "structure_is_from": "the Materials Project"}], "energy_above_that_mixture_meV_per_atom": 53}, "notes_on_the_results": {"notes": ["Another structure of this formula, one from the Materials Project in space group F-43m, lies 25 meV per atom above the crystal."]}, "run_times": {"relaxation_and_ground_state": ["The learned potential PET-OMat, first guess at the structure, which DFT may not use (4 atoms): 9 s on 4 vCPUs (AMD EPYC).", "r²SCAN single point, 6 runs (4 atoms, spin-polarised): from 9 s (160 k-points) to 39 s (960 k-points, light settings) on 4 vCPUs (AMD EPYC), summing to 2.2 min.", "r²SCAN relaxation, 7 runs (spin-polarised): from 11 s (4 atoms, 800 k-points, 7 steps) to 45 s (4 atoms, 4,096 k-points, 7 steps) on 16 vCPUs (AMD EPYC), summing to 2.4 min.", "r²SCAN single point, 14 runs (light settings): from 6 s (4 atoms, 960 k-points) to 15 s (8 atoms, 480 k-points, spin-polarised) on 4 vCPUs (AMD EPYC), summing to 2.5 min.", "r²SCAN single point, 11 runs (8 atoms, spin-polarised): from 7 s to 12 s (both of those: 512 k-points, light settings) on 16 vCPUs (AMD EPYC), summing to 95 s.", "r²SCAN single point with band energies (8 atoms, 800 k-points, bands at 342 k-points, spin-polarised): 15 s on 16 vCPUs (AMD EPYC).", "Together these used 87 vCPU-minutes."]}}